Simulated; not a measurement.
{"formula": "CuPO3", "space_group": "Pbcm", "property": "orbital make-up of the electronic states", "method": {"name": "r²SCAN+rVV10, with Löwdin's projections of the states", "program": "our DFT code", "known_error": "In our tests on 61 crystals, our DFT code and VASP agreed within 0.05 eV on a centre and 1 point on a share nine times in ten, but another choice of orbitals often changes a share by 10 to 60% of itself, and typically moves a centre by 0.1 eV, or by 0.3 for an early metal's d and 0.7 for a metal's p."}, "notes": ["Our DFT code projects the states on free atoms' orbitals, made orthogonal by Löwdin's method, and our own script averages over energy, so counts and shares are approximate.", "A shell's centre is the mean energy of the middle 80% of its filled states, over all its element's atoms, and its marks are the means around their 10% and 90% points. Its count includes its share of the bonds, so a formally empty shell has one too.", "What a shell has below the lowest energy that is counted, as in the 2s bands of N, O and F, is left out, so its count can be short.", "Energies are from the valence-band top, and states are counted down to −12 eV. A shell may have gaps between its marks, so its centre is a mean and needn't be a level. Weight in a distant band can pull a mark far out, and the centre too.", "The shares of the highest filled and the lowest empty state are means over any states that are degenerate with them. Those within 0.3 eV can differ, since a flatter band nearby can outweigh that state.", "The remaining notes are on the crystal's structure and ground state.", "r²SCAN binds monovalent Cu in oxides too weakly against divalent Cu and the metal, by about 0.1 eV for each Cu atom in our test against measurement. So it makes Cu₂O unstable against CuO and Cu, though the real one is stable.", "r²SCAN+rVV10 puts Cu's and Ag's filled d levels too high, so such a compound's gap is typically 0.8 to 1.5 eV too narrow, and can close."], "caution": "Some of these results are doubtful; see the notes after them.", "structure": {"cell": {"a": 5.041, "b": 9.795, "c": 5.123}, "sites": [["Cu", "4d", 0.0656, 0.0514, 0.25], ["P", "4d", 0.3929, 0.7896, 0.25], ["O", "4c", 0.4241, 0.25, 0], ["O", "4d", 0.158, 0.6984, 0.25], ["O", "4d", 0.3577, 0.9405, 0.25]], "relaxed_in": "r²SCAN+rVV10", "starting_structure": "a calculated one from the Alexandria database"}, "values": {"filled_shells": {"Cu 3d": {"electrons_per_atom": 9.7, "centre_eV": -1.21, "lower_mark_eV": -2.9, "upper_mark_eV": -0.7}, "P 3p": {"electrons_per_atom": 1.0, "centre_eV": -8.23, "lower_mark_eV": -9.9, "upper_mark_eV": -4.3}, "O 2p": {"electrons_per_atom": 4.8, "centre_eV": -5.95, "lower_mark_eV": -9.4, "upper_mark_eV": -3.5}}, "shares_within_0.3_eV_of_the_valence_band_top_percent": {"Cu 3d": 79, "O 2p": 10, "P 3p": 1, "the rest": 10}, "shares_within_0.3_eV_of_the_conduction_band_bottom_percent": {"Cu 3d": 21, "O 2p": 6, "P 3p": 3, "the rest": 69}, "shares_of_the_highest_filled_state_percent": {"Cu 3d": 77, "O 2p": 15, "the rest": 8}, "shares_of_the_lowest_empty_state_percent": {"Cu 3d": 23, "O 2p": 5, "P 3p": 3, "the rest": 69}}, "ground_state": {"method": "r²SCAN+rVV10", "program": "our DFT code", "energy_above_hull_meV_per_atom": 154, "magnetic_order": "none"}, "notes_on_the_results": {"notes": ["The rest of the states lies in shells that aren't named, such as most elements' outer s, or in no orbital, as between the atoms. At the conduction-band bottom it is so large that the named shells are a poor description. Most metals' empty p shells aren't projected on, so their neighbours' counts and shares take in part of that weight.", "The remaining notes are on the crystal's structure and ground state.", "The crystal's relaxation began in space group P2_1/c with 20 atoms in the primitive cell, and ended within 0.03 Å of the higher symmetry of space group Pbcm.", "Another structure of this formula, one from the Materials Project in space group R-3, lies 60 meV per atom below the crystal."]}, "run_times": {"this_property": ["Our DFT code, r²SCAN+rVV10 single point with density of states (20 atoms, 75 k-points, 726-point k-mesh for the density of states): 60 s on 16 vCPUs (Intel Xeon)."]}}